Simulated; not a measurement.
{"formula": "Al2O3", "space_group": "P2_1/c", "property": "orbital make-up of the electronic states", "method": {"name": "r²SCAN, with Löwdin's projections of the states", "program": "our DFT code", "known_error": "In our tests on 61 crystals, our DFT code and VASP agreed within 0.05 eV on a centre and 1 point on a share nine times in ten, but another choice of orbitals often changes a share by 10 to 60% of itself, and typically moves a centre by 0.1 eV, or by 0.3 for an early metal's d and 0.7 for a metal's p."}, "notes": ["Our DFT code projects the states on free atoms' orbitals, made orthogonal by Löwdin's method, and our own script averages over energy, so counts and shares are approximate.", "A shell's centre is the mean energy of the middle 80% of its filled states, over all its element's atoms, and its marks are the means around their 10% and 90% points. Its count includes its share of the bonds, so a formally empty shell has one too.", "What a shell has below the lowest energy that is counted, as in the 2s bands of N, O and F, is left out, so its count can be short.", "Energies are from the valence-band top, and states are counted down to −12 eV. A shell may have gaps between its marks, so its centre is a mean and needn't be a level. Weight in a distant band can pull a mark far out, and the centre too.", "The shares of the highest filled and the lowest empty state are means over any states that are degenerate with them. Those within 0.3 eV can differ, since a flatter band nearby can outweigh that state.", "The remaining notes are on the crystal's structure and ground state.", "The gap in r²SCAN is typically 20 to 30% too narrow, by our tests."], "caution": "Some of these results are doubtful; see the notes after them.", "values": {"filled_shells": {"Al 3p": {"electrons_per_atom": 0.7, "centre_eV": -3.95, "lower_mark_eV": -5.8, "upper_mark_eV": -1.9}, "O 2p": {"electrons_per_atom": 5.2, "centre_eV": -2.85, "lower_mark_eV": -5.6, "upper_mark_eV": -0.6}}, "shares_within_0.3_eV_of_the_valence_band_top_percent": {"O 2p": 97, "Al 3p": 1, "the rest": 2}, "shares_within_0.3_eV_of_the_conduction_band_bottom_percent": {"Al 3p": 8, "O 2p": 3, "the rest": 89}, "shares_of_the_highest_filled_state_percent": {"O 2p": 97, "Al 3p": 1, "the rest": 2}, "shares_of_the_lowest_empty_state_percent": {"Al 3p": 3, "O 2p": 1, "the rest": 96}}, "structure": {"cell": {"a": 3.157, "b": 12.043, "c": 5.207, "beta": 105.53}, "sites": [["Al", "4e", 0.0793, 0.166, 0.1564], ["Al", "4e", 0.3185, 0.067, 0.6767], ["O", "4e", 0.094, 0.1943, 0.5038], ["O", "4e", 0.1728, 0.0078, 0.3095], ["O", "4e", 0.4828, 0.6266, 0.4957]], "relaxed_in": "r²SCAN", "starting_structure": "a calculated one from the Alexandria database"}, "ground_state": {"method": "r²SCAN", "program": "our DFT code", "energy_above_hull_meV_per_atom": 93, "magnetic_order": "none"}, "notes_on_the_results": {"notes": ["The rest of the states lies in shells that aren't named, such as most elements' outer s, or in no orbital, as between the atoms. At the conduction-band bottom it is so large that the named shells are a poor description.", "The remaining notes are on the crystal's structure and ground state.", "The crystal lies 93 meV per atom above another structure of this formula, a measured one (COD 2300448) in space group R-3c."]}, "run_times": {"this_property": ["Our DFT code, r²SCAN single point with density of states (20 atoms, 120 k-points, 990-point k-mesh for the density of states): 14 s on 16 vCPUs (AMD EPYC)."]}}